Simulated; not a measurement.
{"subject": "A step of wet etching: the In–O bond of InF₂(H₂O)–OIn(OH)₂(H₂O), attacked in water by HF with H₃O⁺, with 3 further water molecules", "context": "The cluster is a free molecule that stands for one site of In₂O₃, with no lattice to hold it. A metal starts with at most four neighbours here, fewer than it has in many solids, and so may react far more easily than its film. Its levels include its uptake of water, which is taken to be fast, so they aren't like for like with a nonmetal's. It can take up only the case's own few waters, which it shares with any second metal, so it may still have too few. The etchant is met in acidified HF. Clusters and etchants are crossed systematically, so this needn't be a workable etch, and one step's rate isn't a film's etch rate.", "cluster_smiles": "[OH][In]([OH])(<-[OH2])[O:2][In:1](<-[OH2])([F])[F]", "etchant_smiles": "[FH:3].[OH3+]", "numbered_atoms": "1 is the centre, 2 leaves it, and 3 or an atom like it attacks. Protons on N, O, S and halogens are free to move, so the names are of the starting forms.", "total_charge": 1, "method": {"search": "A learned potential (OrbMol-v2), with a correction for the solvent that we fitted to DFT, searched at random for the complexes, intermediates and saddles, with protons passing directly or by way of the other molecules. It kept only paths on which the named etchant breaks the named bond, though a water may bind the centre too, and which leave the cluster's other bonds whole. So an attack by another of the molecules, on another bond or on a capping group may be faster. It also left out structures with a further bridge to a metal, which can be much lower. Most of that search ran on a quicker network that we taught to copy the potential, which then refined the lowest. A second search tried more of the waters on each metal, and other ways of sharing them and their protons, at the minima and saddles of the likelier paths, and a third did so again at those that then seemed to decide the barrier. DFT converged those that seemed clearly lower, and ωB97M-V chose among them. B3LYP-D4 binds each of a metal's ligands about 10 kJ/mol more weakly than ωB97M-V. That, and its liking for H₃O⁺, were then allowed for in choosing those forms, the paths and the side wells. All structures are closed shells, so no path by way of radicals, or of the solid's own electrons and holes, was searched.", "structures_and_vibrations": "B3LYP-D4 in PySCF, in a C-PCM continuum of water with SMD's radii (but at least 2 Å for metals), then converged the lowest candidates, followed each saddle downhill to both its ends by relaxations in short steps, and gave the vibrations, by differences of its forces. Its basis is def2-SVP on H to F, and def2-TZVP on heavier atoms without the main groups' f functions, with diffuse functions on N, chalcogens and halogens. Every structure, vibration and energy here is from DFT or beyond. ", "energies": "Final energies are single points by PySCF, in the def2-TZVPD basis with density fitting, in SMD's continuum of water at 25 °C, with SMD18's radii for Br and I and at least 2 Å for each metal. Elements past Kr have def2's scalar-relativistic core potentials, and there is no other relativity, no spin–orbit coupling and no counterpoise correction. The second continuum is C-PCM, with 1.2 times the van der Waals radii (1.32 Å for H, and at least 2.4 Å for metals) and no surface tensions. The values in a vacuum are on the same structures. There most ions with two or more negative charges don't bind their last electrons, which only the basis holds in. CCSD(T) is a composite estimate of its basis limit in a vacuum, with ωB97M-V's solvation energy added: Hartree–Fock in quadruple zeta, MP2's correlation extrapolated from triple and quadruple zeta (both by PySCF), and Psi4's DLPNO-CCSD(T) less its local MP2 in triple zeta, with its normal cut-offs, but for a tight one on pairs and looser ones on triples. The bases are jun-cc-pV(n+d)Z for H, B to F and Al to Cl, cc-pwCVnZ for the d block, and aug-cc-pwCVnZ less its highest diffuse shell for the heavier p block, with core potentials from Cu on. The d block's outer cores and the heavier p block's d shells are correlated, and other cores are frozen. On 14 small reactions of ours, the local approximation was 0.014 eV (0.6% of their mean size) from canonical CCSD(T) on average, and at most 0.04 eV (3%), and bound every complex a little too weakly.", "charges_and_bond_orders": "Charges, Wiberg's bond orders (both in intrinsic atomic orbitals) and frontier levels are ωB97M-V's in SMD. Atoms are numbered by their lines in that point's own structure, and angles are in degrees.", "free_energies": "A free energy adds to each method's energy the zero-point and thermal terms of a rigid rotor and harmonic oscillator, with Grimme's free-rotor entropy for soft modes, at 1 mol/L. Each state is the lowest arrangement that was found for it, with no symmetry number or entropy of conformers, so values are for one bond. Changes of conformer and of hydrogen bonds, the moves of protons away from an intermediate's centre or within the reactants' and products' complexes, and a metal's uptake of water are all taken to be fast.", "barriers_and_rates": "The barrier is the largest rise in free energy along the path, from the separate reactants, their complex, or any intermediate that is reached before that rise's top. B3LYP-D4, with estimated thermal terms, judges which minima off the path are so reached. But where such a minimum seemed deep enough to raise the barrier, and its way in lay within about 30 kJ/mol of that top, ωB97M-V at 25 °C settles it for all methods. Every method's barrier is along the path that is lowest by ωB97M-V, which needn't be its own lowest. Rates are Eyring's, with no tunnelling or recrossing. The continuum is that of pure water at 25 °C at every temperature, which is a rough stand-in for a hot or concentrated bath, and its own entropy is counted in the energy. Bringing molecules together costs a gas's entropy here, so a barrier from the separate reactants probably grows too fast with temperature, by roughly 15 kJ/mol in 100 K, and these rates give no reliable activation energy."}, "known_errors": "These calculations missed their check against measurements, in every method. On 31 measured rates of molecules in water, ωB97M-V's barriers are 13 kJ/mol (17%) off on average, which is over a hundredfold in rate. It orders 49 of 53 clearly different pairs of molecules' rates rightly, but its differences are about as far off as the measured ones are large. Against 19 etch rates of Si, Ge and their compounds, each taken as one site's barrier, it's 27 kJ/mol (30%) off, and orders only 16 of 21 clear pairs rightly, so it doesn't predict selectivities. Its 22 activation energies are 30 kJ/mol (51%) too low on average. No molecule tested an oxidation, fluoride's attack on Si, or any bond of Si or Ge but Si–O, and nothing tested HfO₂, ZrO₂, a low-k film or any III–V compound but AlN. For metals, ωB97M-V's barriers are 15 kJ/mol (29%) too low on average for eight exchanges on dissolved Al and Ga. Against nine etch rates of metals' oxides they are 44 (54%) too low, and order only 8 of 14 clear pairs rightly. In our own tests, three new searches in place of the one, with an earlier and less thorough way of following them up, moved 102 barriers by 4 kJ/mol (6%) on average, 13 of them by over 10, and by at most 26. Converging and vibrating the structures again in a triple-zeta basis on every atom moved 21 smaller cases' barriers by 1.2 kJ/mol (1.4%) on average, and by at most 4. The forces leave out the grid's response. Adding it, on a finer grid, moved 34 structures' free energies by 0.3 kJ/mol on average (0.4% of a typical barrier), and by at most 3.", "separate_reactants": {"about": "The zero of every level is the cluster alone at 1 mol/L, and the etchant together with its waters at 1 mol/L, each in the continuum. That leaves out the coming together of HF and H₃O⁺ from a dilute bath, whose free energy is +21 kJ/mol by ωB97M-V at 1 mol/L, from three waters round each. The cluster's form has OH(In) and OH(In)(In) in place of the named form's O(In)(In) and OH₂(In), since none was found that is clearly lower by ωB97M-V. Its metal has taken up no more water there, so the other levels include any that it then binds.", "cluster": {"centre": "In6", "centre's_charge": 1.76, "centre's_neighbours": [{"atoms": "In6–O5", "group": "OH(In), which leaves", "length_ang": 2.104, "bond_order": 0.42, "charge": -0.9, "hydrogen_bonds_accepted": 0}, {"atoms": "In6–O7", "group": "OH", "length_ang": 2.055, "bond_order": 0.54, "charge": -0.9, "hydrogen_bonds_accepted": 1, "angle_from_the_leaving_atom": 103}, {"atoms": "In6–F8", "group": "F", "length_ang": 2.02, "bond_order": 0.5, "charge": -0.69, "hydrogen_bonds_accepted": 0, "angle_from_the_leaving_atom": 108}, {"atoms": "In6–F9", "group": "F", "length_ang": 2.02, "bond_order": 0.49, "charge": -0.69, "hydrogen_bonds_accepted": 0, "angle_from_the_leaving_atom": 108}], "highest_filled_eV": -10.895, "lowest_empty_eV": -0.275, "imaginary_modes_counted_as_real_per_cm": ["20i"]}, "etchant_with_its_waters": {"molecules": "HF + H₃O⁺ + 3 H₂O", "highest_filled_eV": -12.274, "imaginary_modes_counted_as_real_per_cm": ["30i"]}}, "mechanism": "binding first: the metal takes a new group, beside its waters or in place of one, and the bond breaks afterwards", "lowest_path_found": [{"point": "the reactants' complex", "molecules": "In₂H₁₆O₉F₂²⁺ + F⁻", "free_energy_at_25_C_kJ_per_mol": {"ωB97M-V": -145.7, "PBE0-D3(BJ)": -113.8, "r²SCAN-D4": -146.9, "LC-ωPBE-D3(BJ)": -127.7, "ωB97M-V in C-PCM": -167.6}, "energy_without_thermal_terms_by_ωB97M-V_kJ_per_mol": -234.4, "centre": "In6", "centre's_charge": 1.66, "centre's_neighbours": [{"atoms": "In6–O5", "group": "OH(In), which leaves", "length_ang": 2.145, "bond_order": 0.38, "charge": -0.9, "hydrogen_bonds_accepted": 0}, {"atoms": "In6–F8", "group": "F", "length_ang": 2.046, "bond_order": 0.47, "charge": -0.71, "hydrogen_bonds_accepted": 0, "angle_from_the_leaving_atom": 165}, {"atoms": "In6–F9", "group": "F", "length_ang": 2.108, "bond_order": 0.37, "charge": -0.67, "hydrogen_bonds_accepted": 1, "angle_from_the_leaving_atom": 103}, {"atoms": "In6–O11", "group": "OH₂", "length_ang": 2.235, "bond_order": 0.3, "charge": -0.75, "hydrogen_bonds_accepted": 0, "angle_from_the_leaving_atom": 81}, {"atoms": "In6–O12", "group": "OH₂", "length_ang": 2.244, "bond_order": 0.3, "charge": -0.74, "hydrogen_bonds_accepted": 0, "angle_from_the_leaving_atom": 87}, {"atoms": "In6–O14", "group": "OH₂", "length_ang": 2.289, "bond_order": 0.26, "charge": -0.71, "hydrogen_bonds_accepted": 0, "angle_from_the_leaving_atom": 83}]}, {"point": "saddle 1", "what": "Between the two ends of its descents, In6–F10 forms.", "unstable_mode_per_cm": "113i", "that_mode_mostly_changes": ["In6–F10"], "free_energy_at_25_C_kJ_per_mol": {"ωB97M-V": -116.9, "PBE0-D3(BJ)": -89.2, "r²SCAN-D4": -116.9, "LC-ωPBE-D3(BJ)": -99.7, "ωB97M-V in C-PCM": -135.2}, "energy_without_thermal_terms_by_ωB97M-V_kJ_per_mol": -208.9, "centre": "In6", "centre's_charge": 1.69, "centre's_neighbours": [{"atoms": "In6–O5", "group": "OH(In), which leaves", "length_ang": 2.099, "bond_order": 0.44, "charge": -0.88, "hydrogen_bonds_accepted": 0}, {"atoms": "In6–F8", "group": "F", "length_ang": 2.079, "bond_order": 0.4, "charge": -0.66, "hydrogen_bonds_accepted": 1, "angle_from_the_leaving_atom": 90}, {"atoms": "In6–F9", "group": "F", "length_ang": 2.029, "bond_order": 0.49, "charge": -0.7, "hydrogen_bonds_accepted": 0, "angle_from_the_leaving_atom": 114}, {"atoms": "In6–F10", "group": "F", "length_ang": 2.862, "bond_order": 0.08, "charge": -0.65, "hydrogen_bonds_accepted": 3, "angle_from_the_leaving_atom": 86}, {"atoms": "In6–O11", "group": "OH₂", "length_ang": 2.234, "bond_order": 0.3, "charge": -0.73, "hydrogen_bonds_accepted": 0, "angle_from_the_leaving_atom": 86}, {"atoms": "In6–O12", "group": "OH₂", "length_ang": 2.199, "bond_order": 0.33, "charge": -0.73, "hydrogen_bonds_accepted": 0, "angle_from_the_leaving_atom": 143}]}, {"point": "intermediate 1", "what": "an intermediate with the bond whole, and a new group other than water on the metal", "molecules": "In₂H₁₄O₈F₃⁺ + H₂O", "free_energy_at_25_C_kJ_per_mol": {"ωB97M-V": -161.0, "PBE0-D3(BJ)": -127.1, "r²SCAN-D4": -159.2, "LC-ωPBE-D3(BJ)": -143.0, "ωB97M-V in C-PCM": -185.9}, "energy_without_thermal_terms_by_ωB97M-V_kJ_per_mol": -245.7, "centre": "In6", "centre's_charge": 1.65, "centre's_neighbours": [{"atoms": "In6–O5", "group": "OH(In), which leaves", "length_ang": 2.148, "bond_order": 0.37, "charge": -0.9, "hydrogen_bonds_accepted": 0}, {"atoms": "In6–F8", "group": "F", "length_ang": 2.1, "bond_order": 0.38, "charge": -0.68, "hydrogen_bonds_accepted": 1, "angle_from_the_leaving_atom": 88}, {"atoms": "In6–F9", "group": "F", "length_ang": 2.116, "bond_order": 0.36, "charge": -0.66, "hydrogen_bonds_accepted": 1, "angle_from_the_leaving_atom": 98}, {"atoms": "In6–F10", "group": "F", "length_ang": 2.054, "bond_order": 0.45, "charge": -0.72, "hydrogen_bonds_accepted": 0, "angle_from_the_leaving_atom": 168}, {"atoms": "In6–O11", "group": "OH₂", "length_ang": 2.299, "bond_order": 0.25, "charge": -0.72, "hydrogen_bonds_accepted": 0, "angle_from_the_leaving_atom": 85}, {"atoms": "In6–O12", "group": "OH₂", "length_ang": 2.24, "bond_order": 0.3, "charge": -0.75, "hydrogen_bonds_accepted": 0, "angle_from_the_leaving_atom": 84}]}, {"point": "saddle 2", "what": "Between the two ends of its descents, In6–O5 breaks.", "unstable_mode_per_cm": "81i", "that_mode_mostly_changes": ["O5–In6"], "free_energy_at_25_C_kJ_per_mol": {"ωB97M-V": -112.3, "PBE0-D3(BJ)": -73.6, "r²SCAN-D4": -110.2, "LC-ωPBE-D3(BJ)": -89.4, "ωB97M-V in C-PCM": -144.3}, "energy_without_thermal_terms_by_ωB97M-V_kJ_per_mol": -185.5, "centre": "In6", "centre's_charge": 1.66, "centre's_neighbours": [{"atoms": "In6–O5", "group": "OH(In), which leaves", "length_ang": 2.852, "bond_order": 0.11, "charge": -0.89, "hydrogen_bonds_accepted": 1}, {"atoms": "In6–F8", "group": "F", "length_ang": 2.073, "bond_order": 0.39, "charge": -0.66, "hydrogen_bonds_accepted": 1, "angle_from_the_leaving_atom": 87}, {"atoms": "In6–F9", "group": "F", "length_ang": 2.043, "bond_order": 0.47, "charge": -0.71, "hydrogen_bonds_accepted": 0, "angle_from_the_leaving_atom": 89}, {"atoms": "In6–F10", "group": "F", "length_ang": 2.105, "bond_order": 0.37, "charge": -0.66, "hydrogen_bonds_accepted": 1, "angle_from_the_leaving_atom": 73}, {"atoms": "In6–O11", "group": "OH₂", "length_ang": 2.302, "bond_order": 0.26, "charge": -0.71, "hydrogen_bonds_accepted": 0, "angle_from_the_leaving_atom": 150}, {"atoms": "In6–O13", "group": "OH₂", "length_ang": 2.307, "bond_order": 0.25, "charge": -0.71, "hydrogen_bonds_accepted": 0, "angle_from_the_leaving_atom": 135}, {"atoms": "In6–O14", "group": "OH₂", "length_ang": 2.266, "bond_order": 0.28, "charge": -0.75, "hydrogen_bonds_accepted": 0, "angle_from_the_leaving_atom": 57}]}, {"point": "the products' complex", "molecules": "InH₁₁O₆²⁺ + InH₅O₃F₃⁻", "free_energy_at_25_C_kJ_per_mol": {"ωB97M-V": -137.2, "PBE0-D3(BJ)": -104.7, "r²SCAN-D4": -137.0, "LC-ωPBE-D3(BJ)": -120.5, "ωB97M-V in C-PCM": -159.6}, "energy_without_thermal_terms_by_ωB97M-V_kJ_per_mol": -202.5, "centre": "In6", "centre's_charge": 1.65, "centre's_neighbours": [{"atoms": "In6–O5", "group": "OH(In), which leaves", "length_ang": 6.383, "bond_order": 0, "charge": -1.0, "hydrogen_bonds_accepted": 0}, {"atoms": "In6–F8", "group": "F", "length_ang": 2.11, "bond_order": 0.36, "charge": -0.66, "hydrogen_bonds_accepted": 1}, {"atoms": "In6–F9", "group": "F", "length_ang": 2.054, "bond_order": 0.45, "charge": -0.72, "hydrogen_bonds_accepted": 0}, {"atoms": "In6–F10", "group": "F", "length_ang": 2.111, "bond_order": 0.36, "charge": -0.66, "hydrogen_bonds_accepted": 1}, {"atoms": "In6–O11", "group": "OH₂", "length_ang": 2.304, "bond_order": 0.25, "charge": -0.71, "hydrogen_bonds_accepted": 0}, {"atoms": "In6–O12", "group": "OH", "length_ang": 2.102, "bond_order": 0.46, "charge": -0.9, "hydrogen_bonds_accepted": 1}, {"atoms": "In6–O14", "group": "OH₂", "length_ang": 2.304, "bond_order": 0.25, "charge": -0.71, "hydrogen_bonds_accepted": 0}], "imaginary_modes_counted_as_real_per_cm": ["29i", "2i"]}], "barrier": {"at_25_C_kJ_per_mol": {"ωB97M-V": 48.7, "PBE0-D3(BJ)": 53.5, "r²SCAN-D4": 49.0, "LC-ωPBE-D3(BJ)": 53.6, "ωB97M-V in C-PCM": 41.6}, "range_over_the_methods_kJ_per_mol": 12.0, "that_range_as_percent_of_ωB97M-V's_barrier": 25, "by_ωB97M-V_it_runs": "from intermediate 1 to saddle 2", "its_parts_by_ωB97M-V_kJ_per_mol": {"energy_in_a_vacuum": -15.7, "the_continuum": 75.9, "zero_point_energy": -7.4, "thermal_enthalpy": 2.9, "minus_T_times_entropy": -7.0}, "the_same_rise_by_the_structures'_B3LYP-D4_kJ_per_mol": 56.5}, "rates": [{"celsius": 25, "barrier_by_ωB97M-V_kJ_per_mol": 48.7, "log10_of_the_rate_per_second_with_1_mol_per_L_of_etchant_with_its_parts_together": {"ωB97M-V": 4.3, "PBE0-D3(BJ)": 3.4, "r²SCAN-D4": 4.2, "LC-ωPBE-D3(BJ)": 3.4, "ωB97M-V in C-PCM": 5.5}}, {"celsius": 80, "barrier_by_ωB97M-V_kJ_per_mol": 47.8, "log10_of_the_rate_per_second_with_1_mol_per_L_of_etchant_with_its_parts_together": {"ωB97M-V": 5.8, "PBE0-D3(BJ)": 5.1, "r²SCAN-D4": 5.8, "LC-ωPBE-D3(BJ)": 5.1, "ωB97M-V in C-PCM": 6.9}}], "another_path": {"mechanism": "binding first: the metal takes a new group, beside its waters or in place of one, and the bond breaks afterwards", "points": ["the reactants' complex", "saddle 1", "intermediate 1", {"point": "saddle 3", "what": "Between the two ends of its descents, H16 moves from O3 to O11 and H23 moves from O11 to O5.", "unstable_mode_per_cm": "756i", "that_mode_mostly_changes": ["O5–H23", "O11–H23"], "free_energy_at_25_C_kJ_per_mol": {"ωB97M-V": -109.5, "PBE0-D3(BJ)": -85.1, "r²SCAN-D4": -119.8, "LC-ωPBE-D3(BJ)": -96.7, "ωB97M-V in C-PCM": -129.9}, "energy_without_thermal_terms_by_ωB97M-V_kJ_per_mol": -182.9, "centre": "In6", "centre's_charge": 1.66, "centre's_neighbours": [{"atoms": "In6–O5", "group": "OH(In), which leaves", "length_ang": 2.254, "bond_order": 0.28, "charge": -0.77, "hydrogen_bonds_accepted": 1}, {"atoms": "In6–F8", "group": "F", "length_ang": 2.061, "bond_order": 0.43, "charge": -0.73, "hydrogen_bonds_accepted": 0, "angle_from_the_leaving_atom": 88}, {"atoms": "In6–F9", "group": "F", "length_ang": 2.063, "bond_order": 0.45, "charge": -0.72, "hydrogen_bonds_accepted": 0, "angle_from_the_leaving_atom": 177}, {"atoms": "In6–F10", "group": "F", "length_ang": 2.106, "bond_order": 0.36, "charge": -0.66, "hydrogen_bonds_accepted": 1, "angle_from_the_leaving_atom": 86}, {"atoms": "In6–O12", "group": "OH₂", "length_ang": 2.291, "bond_order": 0.26, "charge": -0.71, "hydrogen_bonds_accepted": 0, "angle_from_the_leaving_atom": 85}, {"atoms": "In6–O14", "group": "OH₂", "length_ang": 2.198, "bond_order": 0.33, "charge": -0.76, "hydrogen_bonds_accepted": 0, "angle_from_the_leaving_atom": 88}], "other_changing_bonds": [{"atoms": "O3–H16", "length_ang": 1.5, "bond_order": 0.21}, {"atoms": "O5–H23", "length_ang": 1.216, "bond_order": 0.41}, {"atoms": "O11–H16", "length_ang": 1.045, "bond_order": 0.62}, {"atoms": "O11–H23", "length_ang": 1.212, "bond_order": 0.42}]}, {"point": "intermediate 2", "what": "an intermediate with the bond whole, and a new group other than water on the metal", "molecules": "In₂H₁₄O₈F₃⁺ + H₂O", "free_energy_at_25_C_kJ_per_mol": {"ωB97M-V": -113.8, "PBE0-D3(BJ)": -86.3, "r²SCAN-D4": -115.7, "LC-ωPBE-D3(BJ)": -96.4, "ωB97M-V in C-PCM": -128.9}, "energy_without_thermal_terms_by_ωB97M-V_kJ_per_mol": -198.0, "centre": "In6", "centre's_charge": 1.67, "centre's_neighbours": [{"atoms": "In6–O5", "group": "OH₂(In), which leaves", "length_ang": 2.359, "bond_order": 0.21, "charge": -0.68, "hydrogen_bonds_accepted": 0}, {"atoms": "In6–F8", "group": "F", "length_ang": 2.053, "bond_order": 0.46, "charge": -0.72, "hydrogen_bonds_accepted": 0, "angle_from_the_leaving_atom": 177}, {"atoms": "In6–F9", "group": "F", "length_ang": 2.093, "bond_order": 0.37, "charge": -0.65, "hydrogen_bonds_accepted": 1, "angle_from_the_leaving_atom": 92}, {"atoms": "In6–F10", "group": "F", "length_ang": 2.053, "bond_order": 0.44, "charge": -0.72, "hydrogen_bonds_accepted": 0, "angle_from_the_leaving_atom": 82}, {"atoms": "In6–O12", "group": "OH₂", "length_ang": 2.265, "bond_order": 0.28, "charge": -0.72, "hydrogen_bonds_accepted": 0, "angle_from_the_leaving_atom": 83}, {"atoms": "In6–O14", "group": "OH₂", "length_ang": 2.207, "bond_order": 0.33, "charge": -0.75, "hydrogen_bonds_accepted": 0, "angle_from_the_leaving_atom": 81}]}, {"point": "saddle 4", "what": "Between the two ends of its descents, In6–O5 breaks.", "unstable_mode_per_cm": "106i", "that_mode_mostly_changes": ["O5–In6"], "free_energy_at_25_C_kJ_per_mol": {"ωB97M-V": -106.2, "PBE0-D3(BJ)": -80.7, "r²SCAN-D4": -109.2, "LC-ωPBE-D3(BJ)": -93.0, "ωB97M-V in C-PCM": -126.8}, "energy_without_thermal_terms_by_ωB97M-V_kJ_per_mol": -182.3, "centre": "In6", "centre's_charge": 1.69, "centre's_neighbours": [{"atoms": "In6–O5", "group": "OH₂(In), which leaves", "length_ang": 2.874, "bond_order": 0.07, "charge": -0.72, "hydrogen_bonds_accepted": 0}, {"atoms": "In6–F8", "group": "F", "length_ang": 2.084, "bond_order": 0.41, "charge": -0.67, "hydrogen_bonds_accepted": 1, "angle_from_the_leaving_atom": 83}, {"atoms": "In6–F9", "group": "F", "length_ang": 2.069, "bond_order": 0.41, "charge": -0.69, "hydrogen_bonds_accepted": 1, "angle_from_the_leaving_atom": 61}, {"atoms": "In6–F10", "group": "F", "length_ang": 2.036, "bond_order": 0.47, "charge": -0.71, "hydrogen_bonds_accepted": 0, "angle_from_the_leaving_atom": 171}, {"atoms": "In6–O11", "group": "OH₂", "length_ang": 2.196, "bond_order": 0.33, "charge": -0.76, "hydrogen_bonds_accepted": 0, "angle_from_the_leaving_atom": 86}, {"atoms": "In6–O12", "group": "OH₂", "length_ang": 2.163, "bond_order": 0.36, "charge": -0.77, "hydrogen_bonds_accepted": 0, "angle_from_the_leaving_atom": 82}], "other_imaginary_modes_counted_as_real_per_cm": ["39i"]}, "the products' complex"], "barrier_at_25_C_kJ_per_mol": {"ωB97M-V": 54.8, "PBE0-D3(BJ)": 46.4, "r²SCAN-D4": 49.9, "LC-ωPBE-D3(BJ)": 50.0, "ωB97M-V in C-PCM": 59.2}}, "net_reaction": {"about": "That bond's reaction with the neutral reagent, between separate molecules in the continuum with no explicit water, each at 1 mol/L but for water, which is pure. The form of [OH][In]([OH])(<-[OH2])[O][In](<-[OH2])([F])[F] that is used has OH(In) and OH(In)(In) in place of the named form's O(In)(In) and OH₂(In), since none was found that is clearly lower by ωB97M-V. Against eight measured equilibria, ωB97M-V's net reactions are 28 kJ/mol (109%) too favourable for the four in which HF replaces a borate's OH, and 6 (47%) off on average for the rest. Against the NBS tables (Wagman et al., J. Phys. Chem. Ref. Data 11, Suppl. 2, 1982), ωB97M-V in SMD hydrates a lone HF 14 kJ/mol (43%) too weakly, and a water 4 kJ/mol (16%) too strongly, which by itself makes the side with HF too high.", "smiles": "F + [OH][In]([OH])(<-[OH2])[O][In](<-[OH2])([F])[F] >> [OH2]->[In]([F])([F])[F] + [OH][In]([OH])([OH])<-[OH2]", "free_energy_at_25_C_kJ_per_mol": {"ωB97M-V": 7.0, "PBE0-D3(BJ)": 13.2, "r²SCAN-D4": 9.7, "LC-ωPBE-D3(BJ)": 8.3, "CCSD(T)": 10.3, "ωB97M-V in C-PCM": 17.5}, "energy_without_thermal_terms_by_ωB97M-V_kJ_per_mol": 27.7}, "starts_in_the_search": 11532, "series": ["MF₂(H₂O)–OM(OH)₂(H₂O), in which what changes is the element M", "InF₂(H₂O)–OIn(OH)₂(H₂O) with each etchant"], "structures_ang": {"the separate cluster": ["O 1.455 0.121 -2.540", "In 1.327 -0.448 -0.591", "O -0.457 -1.695 -0.460", "O 2.696 -1.339 0.618", "O 0.525 1.261 0.388", "In -1.472 1.503 1.004", "O -2.340 -0.294 0.511", "F -2.217 3.145 0.092", "F -1.458 1.892 2.985", "H 1.943 -0.552 -3.041", "H -0.334 -2.479 0.102", "H 1.163 1.693 0.980", "H 3.524 -1.465 0.128", "H -1.268 -1.174 -0.079", "H -3.086 -0.170 -0.097"], "the reactants' complex": ["O 0.774 -1.731 -1.924", "In 1.018 0.333 -1.072", "O 1.119 2.264 -0.284", "O -1.053 0.561 -1.874", "O 0.322 -0.469 0.795", "In -1.440 0.346 1.708", "O 3.148 -0.300 -0.656", "F -2.878 0.939 3.038", "F -2.324 1.456 0.149", "F -1.717 -1.929 -1.496", "O -0.070 2.086 2.008", "O -2.543 -1.414 0.856", "O 1.859 0.868 -3.096", "O -0.687 -0.810 3.535", "H 1.326 -2.397 -1.484", "H 2.036 2.574 -0.232", "H -1.440 -0.360 -1.868", "H -1.589 1.029 -1.167", "H 3.366 -0.325 0.291", "H 3.821 0.271 -1.066", "H -2.463 -2.216 1.396", "H 0.439 2.236 1.127", "H 0.237 -1.434 0.734", "H -0.537 2.915 2.203", "H -2.209 -1.658 -0.074", "H -0.193 -1.984 -1.751", "H 1.484 1.686 -3.468", "H 1.715 0.182 -3.771", "H -1.390 -1.141 4.118", "H -0.131 -1.579 3.323"], "saddle 1": ["O 0.411 2.203 -2.801", "In 0.448 1.755 -0.557", "O 0.756 3.778 -0.341", "O 2.619 1.152 -0.698", "O 0.140 -0.263 -1.215", "In 0.691 -2.080 -0.320", "O -1.799 1.782 -0.372", "F 2.539 -1.277 0.193", "F 1.327 -3.476 -1.648", "F -0.404 -0.994 2.091", "O -1.451 -2.661 -0.569", "O 0.611 -3.205 1.568", "O 0.546 1.277 1.621", "O -2.533 -0.570 0.699", "H 0.020 1.501 -3.348", "H 0.721 4.005 0.600", "H 2.711 0.226 -0.332", "H 3.208 1.719 -0.174", "H -2.150 0.940 0.037", "H -2.128 2.513 0.177", "H 0.228 -2.454 2.112", "H -1.687 -3.507 -0.153", "H -0.694 -0.351 -1.703", "H -2.031 -1.965 -0.149", "H 1.481 -3.423 1.944", "H -0.061 3.019 -3.039", "H 0.203 0.350 1.850", "H 1.449 1.334 1.972", "H -3.370 -0.621 1.186", "H -1.803 -0.704 1.367"], "intermediate 1": ["O -1.000 1.963 -2.861", "In -0.079 0.854 -1.121", "O 1.158 -0.447 -2.182", "O -1.859 -0.484 -1.303", "O 0.713 0.108 0.718", "In 0.451 -1.929 1.347", "O -1.329 2.190 0.139", "F -0.608 -1.198 3.006", "F -1.359 -2.338 0.330", "F 0.622 -3.864 2.016", "O 2.441 -1.621 2.456", "O 1.573 -2.390 -0.537", "O 1.396 2.571 -1.205", "O -2.071 0.904 2.314", "H -0.356 2.446 -3.407", "H 0.759 -0.706 -3.027", "H -1.739 -1.257 -0.661", "H -2.691 -0.049 -1.053", "H -1.625 1.713 0.979", "H -2.136 2.502 -0.303", "H 1.321 -3.239 -0.933", "H 2.946 -0.858 2.128", "H 0.512 0.703 1.456", "H 3.050 -2.377 2.409", "H 1.410 -1.670 -1.252", "H -1.487 1.386 -3.475", "H 2.324 2.281 -1.195", "H 1.310 3.203 -0.470", "H -1.515 0.129 2.593", "H -2.131 1.474 3.095"], "saddle 2": ["O -2.132 3.418 0.641", "In -1.195 1.771 -0.164", "O 0.126 3.157 -1.464", "O -2.899 1.744 -1.715", "O -0.313 0.174 -1.166", "In 0.878 -1.988 0.263", "O 0.473 1.762 1.358", "F 1.287 -0.628 1.774", "F 0.517 -3.192 -1.347", "F -1.160 -1.963 0.791", "O 0.700 -3.716 1.774", "O -2.325 0.276 1.091", "O 3.016 -2.824 0.497", "O 2.061 -0.568 -1.048", "H -0.283 4.014 -1.668", "H 0.377 2.773 -2.321", "H -3.353 2.599 -1.805", "H -2.628 1.496 -2.614", "H 1.235 2.302 1.092", "H 0.829 0.840 1.533", "H -2.369 0.498 2.034", "H 1.398 -3.775 2.448", "H -0.890 -0.212 -1.841", "H -0.136 -3.638 2.265", "H -1.882 -0.626 1.024", "H -1.684 3.665 1.463", "H 3.077 -3.793 0.442", "H 3.642 -2.486 -0.165", "H 2.419 -0.997 -1.842", "H 1.214 -0.082 -1.328"], "the products' complex": ["O 0.087 0.852 -3.887", "In -1.079 0.645 -1.936", "O -2.171 0.175 -0.062", "O -2.120 -1.155 -2.879", "O -2.439 1.956 -2.752", "In 0.980 0.056 2.291", "O 0.180 2.200 -0.970", "F -0.984 0.794 2.074", "F 1.403 1.320 3.853", "F 1.727 1.415 0.860", "O 0.234 -1.370 3.941", "O 0.620 -1.486 0.908", "O 0.453 -0.812 -1.474", "O 3.120 -0.745 2.590", "H 1.046 0.709 -3.814", "H -1.693 0.418 0.798", "H -1.964 -2.001 -2.426", "H -3.086 -1.063 -2.943", "H 3.232 -1.674 2.326", "H 0.790 1.887 -0.225", "H 1.275 -2.195 0.993", "H 0.261 -2.308 3.688", "H -3.164 2.100 -2.125", "H 0.722 -1.311 4.780", "H -2.407 -0.764 0.013", "H -0.017 1.724 -4.305", "H 0.540 -1.094 -0.446", "H 1.336 -0.526 -1.759", "H -0.333 2.946 -0.617", "H 3.447 -0.694 3.504"], "saddle 3": ["O 2.492 -0.822 -1.295", "In 1.408 0.035 0.521", "O 1.611 -1.832 1.486", "O 0.465 1.101 2.057", "O -0.546 -0.649 -0.463", "In -2.399 0.632 -0.536", "O 3.479 0.828 1.026", "F -3.492 -1.042 -0.033", "F -4.050 1.858 -0.689", "F -1.161 2.142 -1.325", "O -0.650 -2.695 0.809", "O -2.539 -0.057 -2.716", "O 1.285 1.791 -0.828", "O -1.996 1.189 1.552", "H 2.299 -1.761 -1.458", "H 0.298 -2.500 1.201", "H 0.607 0.661 2.909", "H -2.597 0.671 -3.358", "H 3.648 0.899 1.982", "H 4.206 0.287 0.672", "H -3.308 -0.624 -2.895", "H -1.286 -2.645 1.542", "H -0.730 -1.691 0.135", "H -0.340 -0.908 -1.379", "H 2.346 -2.343 1.116", "H 2.288 -0.362 -2.127", "H 1.654 2.597 -0.432", "H 0.318 1.993 -1.048", "H -0.978 1.175 1.798", "H -2.331 2.072 1.776"], "intermediate 2": ["O -0.030 -1.888 1.329", "In 0.248 -1.276 -0.806", "O -1.792 -1.301 -1.184", "O 2.247 -0.958 -0.355", "O 0.003 1.067 -0.431", "In 0.611 2.008 1.645", "O 0.588 -3.439 -1.414", "F 1.142 2.931 3.400", "F 0.133 0.239 2.656", "F 0.899 3.673 0.478", "O -2.595 1.069 -0.393", "O -1.604 2.464 1.766", "O 0.617 -0.746 -3.001", "O 2.556 1.127 1.083", "H -0.903 -2.284 1.484", "H -2.464 0.112 -0.684", "H 2.780 -0.880 -1.161", "H -1.990 2.241 2.629", "H -0.216 -3.987 -1.411", "H 1.231 -3.913 -0.859", "H -2.121 1.955 1.092", "H -3.161 1.494 -1.055", "H -0.979 1.252 -0.569", "H 0.479 1.559 -1.124", "H -2.199 -2.063 -0.744", "H 0.016 -1.068 1.917", "H -0.202 -0.599 -3.505", "H 1.152 0.056 -3.134", "H 3.100 0.882 1.849", "H 2.458 0.273 0.502"], "saddle 4": ["O -0.111 1.602 -3.246", "In 0.182 0.830 -1.137", "O 1.919 -0.314 -1.385", "O -1.365 -0.574 -1.378", "O 0.336 0.554 1.032", "In 0.409 -2.247 1.670", "O -1.385 2.385 -0.577", "F -0.777 -1.661 3.280", "F 1.968 -1.047 2.309", "F 0.717 -4.159 2.298", "O 1.561 -2.500 -0.183", "O -1.365 -2.277 0.432", "O 1.497 2.675 -0.996", "O -1.575 0.804 2.785", "H 0.697 1.934 -3.676", "H 2.135 -0.443 -2.321", "H -1.285 -1.031 -2.229", "H 1.164 0.334 1.512", "H -1.612 2.362 0.369", "H -2.227 2.260 -1.048", "H -2.179 -2.151 0.945", "H 1.720 -1.612 -0.717", "H -0.385 0.784 1.696", "H 1.134 -3.118 -0.798", "H -1.371 -1.550 -0.351", "H -0.482 0.940 -3.854", "H 2.351 2.498 -0.567", "H 1.107 3.424 -0.514", "H -1.413 1.401 3.531", "H -1.367 -0.106 3.118"]}, "run_times": ["search by a learned potential (OrbMol-v2) plus a model of solvation (30 atoms): 855 s on 32 vCPUs (AMD EPYC).", "convergence of saddles, with the descents to their ends, by B3LYP-D4 in C-PCM water, in PySCF, 8 runs (30 atoms): 583 to 1,364 s each on 16 vCPUs (AMD EPYC, Intel Xeon).", "relaxation of the lowest candidates by B3LYP-D4 in C-PCM water, in PySCF, 6 runs (30 atoms): 592 to 849 s each on 16 vCPUs (AMD EPYC, Intel Xeon).", "search by a learned potential (OrbMol-v2) plus a model of solvation, 7 runs (15 to 30 atoms): 68 to 1,991 s each on 16 vCPUs (AMD EPYC, Intel Xeon).", "vibrations by B3LYP-D4 in C-PCM water, in PySCF, 9 runs (30 atoms): 864 to 1,620 s each on 32 vCPUs (AMD EPYC, Intel Xeon).", "def2-TZVPD single points in PySCF, in four functionals in SMD water, and in ωB97M-V also in C-PCM and a vacuum, 12 runs (30 atoms): 917 to 1,389 s each on 8 vCPUs (AMD EPYC, Intel Xeon).", "relaxation of the lowest candidates by B3LYP-D4 in C-PCM water, in PySCF, 3 runs (15 atoms): 121 to 357 s each on 8 vCPUs (AMD EPYC, Intel Xeon).", "vibrations by B3LYP-D4 in C-PCM water, in PySCF, 2 runs (15 atoms): 241 to 536 s each on 16 vCPUs (AMD EPYC).", "def2-TZVPD single points in PySCF, in four functionals in SMD water, and in ωB97M-V also in C-PCM and a vacuum, 6 runs (2 to 15 atoms): 11 to 507 s each on 4 vCPUs (AMD EPYC).", "relaxation of the lowest candidates by B3LYP-D4 in C-PCM water, in PySCF, 8 runs (2 to 15 atoms): 12 to 165 s each on 4 vCPUs (AMD EPYC, Intel Xeon).", "vibrations by B3LYP-D4 in C-PCM water, in PySCF, 4 runs (2 to 15 atoms): 7 to 311 s each on 4 vCPUs (AMD EPYC).", "search by a learned potential (OrbMol-v2) plus a model of solvation, 3 runs (2 to 10 atoms): 11 to 211 s each on 4 vCPUs (AMD EPYC)."]}